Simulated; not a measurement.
{"step": "CH3CCH2* → CH3CCH* + H*", "face": "C54-TiSi₂(111)", "about": "Part of a network of reactions for the thermal atomic layer deposition of TiSi2 on itself. The slab was cut from the crystal at rev-vdW-DF2's lattice (a = 4.805, b = 8.267, c = 8.541 Å), and is 6.9 Å thick, with its lowest 42% of atoms held and Si outermost. In rev-vdW-DF2 it had the lowest surface energy of 26 endings of 9 low-index faces that aren't polar, each in its smallest cell, at chemical potentials midway between those of the film's equilibria with its two neighbouring solids. In rev-vdW-DF2's tests of this slab with Cl, CO and an adatom, a finer k-mesh than the energies' moved an energy of adsorption by up to 0.01 eV (1.1%), a wider cell (where the site was the same) by 0.006 eV (0.5%), and more held layers by 0.04 eV (3.5%), where the percentages are of those energies' mean size. The film is taken to be this form of the crystal, though it may grow in another, or be amorphous.", "method": "Plane-wave PAW DFT in our DFT code. rev-vdW-DF2 made the structures and vibrations, from starts that learned potentials proposed, and r²SCAN+rVV10, optB88-vdW and RPBE are single points on those structures. optB88-vdW is close kin to rev-vdW-DF2, so their agreement shows little, and RPBE has no dispersion, so it binds large fragments too weakly. A star marks what is adsorbed. Each fragment is alone in its cell on a clean face, where a film that grows is crowded and rough. Energies are electronic, with no zero-point energy unless they say so. The slab is Ti24Si48, with its lowest 30 atoms held, in a cell of 1.36 nm² by 22.5 Å, with a dipole correction. Its k-mesh is 2×2 shifted for structures and 3×3 for energies, which are extrapolated from a Gaussian smearing of 0.2 eV. Each energy had a search for lower electronic states. rev-vdW-DF2's also tested for a magnet, and the other methods have spin only where it found one. Wavenumbers are with the slab held still, so by the reduced mass the stretch of a bond to one of its atoms is too low, by up to about half where that atom is much the lighter. Reactants and products are each at their lowest found, and apart, from runs that aren't among those timed here. Atoms count as bonded within 1.22 times the sum of their covalent radii plus 0.1 Å, and hollows of different stacking aren't told apart.", "search": "The learned potential PET-MAD began 18 scans and 40 guesses with the bonds half made, and refined the lowest, which it also tried at 24 other places. Another learned potential climbed from 32 copies of the lowest tops. DFT tried 2 of the lowest paths, and a lower one may exist. Moves between sites and conformers are taken to be faster than the step. One calculator jumped between all these structures, which is the likely cause of any warning on its trajectory's energy.", "known_errors": ["Against 15 barriers of small molecules on Ru, Rh, Ir and NiAl, derived from measurements (three are those of functionals that match molecular beams, one of them RPBE), the mean absolute error was 0.41 eV (46% of the mean size) in rev-vdW-DF2, 0.50 (55%) in r²SCAN+rVV10, 0.35 (39%) in optB88-vdW and 0.16 (18%) in RPBE. On average rev-vdW-DF2 put the 7 from the gas 0.56 eV (77%) too low, the 5 splittings on the surface 0.29 eV (31%) too low and the 3 recombinations 0.28 eV (22%) too high. In rev-vdW-DF2, 29 differences between them of over 0.2 eV (0.87 on average) were 58% off, and 86% had the right sign. So rev-vdW-DF2 missed our pass mark (0.2 eV and 25%, with differences under 50% off and 85% right in sign). RPBE met it. Trends between faces are barely tested. No measured case had a halogen, a precursor or a large ligand, or was on Mo or a silicide.", "A random 162 steps were searched again on PET-MAD alone, about three times as hard and from another seed. In rev-vdW-DF2 its top was over 0.1 eV lower (about 14% of a typical barrier) in 24, and that much higher in 11. Only 10 of the lower ones were converged saddles that lead to the products, and those were at most 0.5 eV lower.", "As a test of the program alone, VASP made r²SCAN+rVV10 single points on the same structures for 1099 steps of smaller fragments without spin. Its barriers differed from our DFT code's by a mean 0.004 eV (0.6% of their mean size), and by at most 0.03."], "outcome": "The top is a saddle that was converged on DFT's forces, with a negative curvature along its mode. DFT relaxations from its two sides gave the structures before and after it. Those could stop at 0.05 eV/Å, so either may be a shelf and no true minimum.", "top_above_the_reactants_eV": {"rev-vdW-DF2": 0.63, "r²SCAN+rVV10": 0.69, "optB88-vdW": 0.65, "RPBE": 0.66, "range": "0.06 eV, 9% of their mean size (0.06 eV without RPBE)"}, "reaction_energy_eV": {"rev-vdW-DF2": -0.06, "r²SCAN+rVV10": -0.03, "optB88-vdW": -0.09, "RPBE": -0.04, "range": "0.06 eV, of values near zero (0.06 eV without RPBE)", "signs": "too near zero to tell"}, "rates": {"about": "By transition-state theory, at kT/h over the highest in free energy of the top and the two sides, with no tunnelling, diffusion or count of equivalent paths. Where two fragments meet, a constant is per site, and is to be multiplied by both coverages. The adsorbate's atoms vibrate harmonically on a rigid slab, with imaginary modes and those under 50 cm⁻¹ raised to that, which understates the entropy of what is loosely bound.", "°C": [200, 300, 400], "forward": {"rev-vdW-DF2_zero_point_change_to_the_top_eV": -0.14, "rev-vdW-DF2_prefactor_over_the_top_at_300_°C_per_s": "8.8e+12", "log10_rate_constant_per_s": {"rev-vdW-DF2": [7.7, 8.6, 9.3], "r²SCAN+rVV10": [7.1, 8.1, 8.9], "optB88-vdW": [7.5, 8.5, 9.2], "RPBE": [7.4, 8.4, 9.1], "range": [0.6, 0.5, 0.4], "range_without_RPBE": [0.6, 0.5, 0.4]}}, "backward": {"rev-vdW-DF2_zero_point_change_to_the_top_eV": -0.04, "rev-vdW-DF2_prefactor_over_the_top_at_300_°C_per_s": "6.8e+12", "log10_rate_constant_per_s": {"rev-vdW-DF2": [5.9, 7.1, 8.0], "r²SCAN+rVV10": [5.5, 6.8, 7.7], "optB88-vdW": [5.3, 6.7, 7.6], "RPBE": [5.8, 7.1, 8.0], "range": [0.6, 0.4, 0.4], "range_without_RPBE": [0.6, 0.4, 0.4]}}}, "in_rev-vdW-DF2": {"apart": {"CH3CCH2*": "C to 1 Si and 1 Ti (×2)", "CH3CCH*": "C to 1 Si and 1 Ti (×2)", "H*": "H to 1 Si and 1 Ti"}, "along_the_path": {"before": {"eV_against_the_top_on_the_structures_mesh": -0.64, "parting_C1–H3_Å": 1.1, "bonded": "C to 1 Si and 1 Ti (×2)"}, "top": {"eV_against_the_top_on_the_structures_mesh": 0.0, "parting_C1–H3_Å": 1.5, "bonded": "C to 1 Si and 1 Ti (×2); H to 1 Si and 1 Ti"}, "after": {"eV_against_the_top_on_the_structures_mesh": -0.31, "parting_C1–H3_Å": 2.3, "bonded": "C to 1 Si and 1 Ti (×2); H to 1 Si and 2 Ti"}}, "at_the_top": {"bonds_to_the_slab_Å": {"C1–Si(s)": [1.92], "C1–Ti(s)": [2.34], "H3–Si(s)": [1.84], "H3–Ti(s)": [1.86], "C4–Si(s)": [1.84], "C4–Ti(s)": [2.43]}, "own_bonds_Å": {"C1–H2": 1.1, "C1–C4": 1.42, "C4–C5": 1.51, "C5–H6": 1.1, "C5–H7": 1.1, "C5–H8": 1.1}, "bader_charge_e": -1.8, "bader_charges_e": {"C1": -0.78, "H2": 0.06, "H3": -0.24, "C4": -0.89, "C5": 0.03, "H6": 0.01, "H7": 0.01, "H8": 0.0}, "work_function_eV": {"clean": 4.68, "with_it": 4.38}, "d_band_centre_of_the_bonded_atoms_when_clean_eV": 1.13, "largest_move_of_a_slab_atom_Å": 0.52, "wavenumbers_cm-1": "725i 107 143 189 307 317 425 489 638 701 930 959 984 1033 1156 1276 1350 1395 1425 1428 2916 2963 2969 3000", "structure_Å": "C1 0.00 0.00 1.09; H2 0.60 0.38 1.93; H3 0.24 1.35 0.48; C4 -1.41 -0.15 1.26; C5 -2.12 0.56 2.38; H6 -3.21 0.60 2.23; H7 -1.94 0.04 3.34; H8 -1.77 1.60 2.50; Ti(s) -0.89 0.84 -0.91; Si(s) 0.88 -0.91 -0.35; Si(s) 0.27 3.13 0.01; Si(s) -2.27 -1.29 0.10"}}, "run_times": ["a search for a fragment's poses with the learned potential PET-MAD (80 atoms): 405 s on 16 vCPUs (Intel Xeon).", "a search for a step's saddles with the learned potential PET-MAD (80 atoms): 365 s on 16 vCPUs (AMD EPYC).", "rev-vdW-DF2 search for a saddle and its ends in our DFT code, with the learned potential PET-MAD choosing the steps (80 atoms): 385 s on 16 vCPUs (AMD EPYC).", "rev-vdW-DF2 relaxation of a slab in our DFT code (72 atoms): 25 s on 16 vCPUs (AMD EPYC).", "rev-vdW-DF2 single point on a slab in our DFT code, with a search for lower electronic states, 3 runs (72 to 80 atoms): 15 to 215 s each on 16 vCPUs (AMD EPYC).", "r²SCAN+rVV10 single point on a slab in our DFT code, with a search for lower electronic states, 2 runs (72 to 80 atoms): 68 to 309 s each on 16 vCPUs (AMD EPYC, Intel Xeon).", "optB88-vdW single point on a slab in our DFT code, with a search for lower electronic states, 2 runs (72 to 80 atoms): 23 to 46 s each on 16 vCPUs (AMD EPYC).", "RPBE single point on a slab in our DFT code, with a search for lower electronic states, 2 runs (72 to 80 atoms): 26 to 31 s each on 16 vCPUs (AMD EPYC).", "searches for saddles and their ends with a learned potential, and not DFT (80 atoms): 6 s on one shared H100.", "rev-vdW-DF2 force constants of an adsorbate by finite differences in our DFT code, 2 runs (80 atoms): 709 to 1,086 s each on 16 vCPUs (Intel Xeon)."]}